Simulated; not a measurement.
{"formula": "Cs3Ca2US6", "space_group": "C2/m", "property": "Bader charges", "method": {"name": "r²SCAN+rVV10, with Bader's analysis of the density", "program": "our DFT code", "known_error": "In our tests on over 100 crystals, our DFT code's and VASP's mean charges of an element differed by 0.01 e in the median, and by about 0.3 e at most, in perchlorates, where our DFT code's match a calculation with all the electrons."}, "notes": ["A Bader charge is not an oxidation state: in a salt it's usually smaller, and in an alloy it also counts how the atoms share the space.", "Our own script averages the atoms' charges, and gives any maximum of the density on a bond between two like atoms of a non-metal or metalloid to those atoms.", "The values leave out spin–orbit coupling.", "The remaining notes are on the crystal's structure and ground state.", "A partly filled 5f shell has several states in r²SCAN, and a calculation can end in one that is up to 0.1 eV per atom above the lowest, with another gap and another ranking of the magnetic orders.", "The ground state's moments on uranium are the spins alone, without the orbital moments that spin–orbit coupling brings. The real moments on uranium, and their order, may be quite different, or they may vanish.", "r²SCAN puts the filled 5f levels of uranium too high and the empty ones too low, so the real gap may be much wider than r²SCAN's.", "With spin–orbit coupling a gap in r²SCAN+rVV10 is usually too narrow, so it needn't be nearer the real one than the gap without.", "r²SCAN+rVV10 can choose the wrong magnetic order, or give one to a crystal that really has none."], "caution": "The crystal's structure or ground state is in some doubt; see the notes after the results.", "structure": {"cell": {"a": 7.12, "b": 12.319, "c": 8.322, "beta": 106.44}, "sites": [["Cs", "2a", 0, 0, 0], ["Cs", "4g", 0, 0.3255, 0], ["Ca", "4h", 0, 0.166, 0.5], ["U", "2d", 0, 0.5, 0.5], ["S", "4i", 0.2524, 0, 0.6861], ["S", "8j", 0.216, 0.3448, 0.682]], "relaxed_in": "r²SCAN+rVV10", "starting_structure": "a calculated one from the Alexandria database"}, "values": {"mean_charges_e": {"Cs": 0.79, "Ca": 1.53, "U": 2.21, "S": -1.27}, "mean_basin_volumes_Å3": {"Cs": 35.5, "Ca": 13.7, "U": 18.5, "S": 32.9}}, "ground_state": {"method": "r²SCAN+rVV10", "program": "our DFT code", "energy_above_hull_meV_per_atom": 0, "magnetic_order": "ferromagnetic", "kind_of_order_is_decided_in_this_method": false}, "notes_on_the_results": {"notes": ["The remaining notes are on the crystal's structure and ground state.", "The magnetic order is undecided, since the lowest states are too close to rank with confidence. The spins lie 7.1 Å or more apart and hardly couple, so they would be paramagnetic at all but the lowest temperatures."]}, "run_times": {"this_property": ["Our DFT code, r²SCAN+rVV10 single point with Bader charges (12 atoms, 144 k-points, spin-polarised): 48 s on 16 vCPUs (AMD EPYC)."]}}